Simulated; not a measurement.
{"formula": "LiAg2PS4", "space_group": "I-42m", "property": "point defect", "of": {"defect": "Mg on Li's site"}, "method": {"name": "r²SCAN supercell at one k-point, searched from several starting structures in PBEsol, corrected for its size, and set against HSE06's band edges", "program": "VASP 6.6.1, with our DFT code for the band edges and the permittivity, and pydefect 0.10.1 for the correction"}, "notes": ["Charges from +1 to −3 were calculated, in a supercell of 48 atoms whose images lie 10.4 Å apart. There, at one mean-value k-point, away from Γ, VASP relaxed 19 defect structures with PBEsol, and then, with r²SCAN, the best at each charge that the defect held. A relaxation stops, often at its first step in the second functional, once it is predicted to gain under 4 meV more in the first or 8 meV in the second, and that gain is counted. One that runs out of steps may have up to 50 meV left. The size correction (after Kumagai and Oba) uses a static permittivity of 8.2 to 8.6 by axis.", "This Mg has its usual valence at a charge of +1, so at −1 the last electrons may be trapped on the host's atoms beside it, or lie in its own 3s shell. Only the nearest neighbours are listed, so longer bonds may be left out.", "The remaining notes are on the crystal's structure and ground state.", "r²SCAN puts Cu's and Ag's filled d levels too high, so such a compound's gap is typically 0.6 to 1.1 eV too narrow, and can close."], "caution": "Some of these results are doubtful; see the notes after them.", "structure": {"cell": {"a": 5.605, "c": 10.832}, "sites": [["Li", "2a", 0, 0, 0], ["Ag", "4d", 0, 0.5, 0.25], ["P", "2b", 0, 0, 0.5], ["S", "8i", 0.2147, 0.2147, 0.393]], "relaxed_in": "r²SCAN", "starting_structure": "a calculated one from the Open Quantum Materials Database"}, "values": {"stable_charges": null, "transition_levels": null, "formation_energy_with_fermi_level_at_valence_band_top_eV": null, "formation_energy_with_fermi_level_in_mid_gap_eV": null}, "ground_state": {"method": "r²SCAN", "program": "our DFT code", "energy_above_hull_meV_per_atom": 22, "magnetic_order": "none"}, "notes_on_the_results": {"notes": ["The band edges are HSE06's, by our DFT code, 2.8 eV apart. Aligned by the mean electrostatic potential, HSE06's valence-band top lies 0.50 eV below r²SCAN's, and its conduction-band bottom 0.26 eV above r²SCAN's, whose gap is 2.01 eV with the supercell's settings. Unless it is said below, a deep level stays put while those edges move, so its depth changes by that edge's shift.", "The defect's levels aren't settled, since at a charge of −3 the whole cell rearranged. Started from the same rearrangement, the perfect supercell gains nothing that matters in PBEsol, so the rearrangement is the defect's own, and reaches too far for this cell.", "The study goes on without counting those runs of the defect, so none of the numbers below is settled. That leaves no calculated state at a charge of −3, though one there may be stable. It may lie far lower, so any formation energy below may be far too high, and any charge beyond those that were calculated is a guess. As the Fermi level rises through the gap, the defect's charge goes from +1 to −1. (+1/−1) isn't settled: at a charge of 0, the search for a trapped electron found only one that has at most a quarter of its orbital on any one atom, and whose depth this method can't give. Such a carrier can still be a small polaron that one atom shares with its neighbours. By r²SCAN or r²SCAN+rVV10, with the self-interaction taken out, most that we examined had over two thirds of their orbital on seven atoms. Whatever that state's energy, the charges +1 and −1 cross 2.01 eV above the valence-band top and 0.75 eV below the conduction-band bottom, so the donor level is at least that deep. The charge of −1 may not be stable at all, since the state at a charge of 0 may lie lower.", "At a charge of +1, it has 4 S at 2.53 Å, where Li had 4 S at 2.54 Å. At a charge of −1, it has 4 S at 2.26 to 2.59 Å, where Li had 4 S at 2.54 Å, and lies 0.3 Å off the site, and one S atom has moved 0.9 Å towards the defect's site.", "Formation energy, not settled: 1.20 eV with the Fermi level in mid-gap (−0.19 eV at the valence-band top and 1.08 eV at the conduction-band bottom), under the conditions of growth that favour the defect most, with chemical potentials, counted from the elements at 0 K, of −2.98 eV for Mg and −2.20 eV for Li, in equilibrium with solid Ag₃PS₄ from the Materials Project, solid Li₂AgPS₄ (structure by analogy), solid MgS from the Materials Project and solid Li₄P₂S₆. Where the energy is below zero, the defect would form until it had moved the Fermi level. These energies put the crystal 22 meV per atom above its competing phases of other formulas, which is within the functional's error, so it is taken as level with them, which narrows the chemical potentials' range or fixes them.", "At a charge of −3 at least one starting structure didn't settle, or rearranged the whole cell, and is left out.", "These further numbers aren't settled. A state at a charge of −3 isn't counted, since the whole cell rearranged. A state at a charge of 0 isn't counted, since a carrier might trap itself more deeply. If they are counted, then by r²SCAN's own states, at +1, 0, −1, −2 and −3, (−1/−3) lies 0.56 eV below the conduction-band bottom, and the metastable (+1/0) lies 0.28 eV below the conduction-band bottom. A carrier in a wide orbital is counted from its band edge there, and moves with it from r²SCAN to HSE06. The energy of an electron in a wide orbital depends on the cell. At its one k-point, the perfect crystal's lowest empty level lies 0.16 eV above the conduction-band bottom. At a charge of 0 the search for a trapped electron found one that is bound by 0.81 eV, but only 25% of it lies on its leading atom. The distortion that traps the electron costs 0.90 eV, so that its light would peak at 1.05 eV."], "on_the_method": {"known_error": "Twenty donors' levels were 0.15 eV from measured ones on average, but the seven deeper than 0.1 eV were 0.4 off and the worst 1.4; formation energies were 0.5 eV off for Schottky and Frenkel pairs, nearly all in halides, and a like calculation of neutral oxygen vacancies was 0.8 eV off."}}, "run_times": {"this_property": ["Our DFT code, r²SCAN single point (8 atoms, 75 k-points): 4 s on 4 vCPUs (AMD EPYC).", "Our DFT code, HSE06 single point with band energies (8 atoms, 75 k-points, bands at 3 k-points): 31 s on 16 vCPUs (AMD EPYC).", "Our DFT code, r²SCAN single point with band energies (8 atoms, 5×5×5 k-mesh, bands at 4 k-points): 5 s on 4 vCPUs (AMD EPYC).", "Our DFT code, r²SCAN DFPT Γ-point phonons, permittivity and Born charges with their ground state (8 atoms, 5×5×5 k-mesh, further k-points of its own for the field's response): 17 s on 16 vCPUs (AMD EPYC).", "pydefect, finite-size charge corrections, 24 runs: 2 to 3 s each on 4 vCPUs (AMD EPYC), summing to 60 s.", "Its runs, timed or not, include those on the perfect crystal, and any on an element, but not those behind its hull of competing phases."]}}